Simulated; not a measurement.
{"formula": "C15H13ClO4", "space_group": "P-1", "property": "band gap", "method": {"name": "HSE06, without phonons or spin–orbit coupling, but for the values that name the coupling", "program": "dft", "known_error": ""}, "notes": ["HSE06's band edges were sought on its k-mesh, at points where the ground state's bands lie at or near their edges, and where its own levels pointed to a narrower gap. So a place that symmetry doesn't fix is usually taken from those bands, and is only rough.", "Coordinates of k are in the reciprocal axes of the conventional cell."], "structure": {"cell": {"a": 7.807, "b": 9.169, "c": 9.827, "alpha": 102.44, "beta": 105.3, "gamma": 105.5}, "sites": [["C", "2i", 0.0281, 0.128, 0.3529], ["C", "2i", 0.0465, 0.3067, 0.8959], ["C", "2i", 0.0972, 0.83, 0.1992], ["C", "2i", 0.1249, 0.3279, 0.0592], ["C", "2i", 0.1511, 0.4893, 0.7383], ["C", "2i", 0.156, 0.4473, 0.8685], ["C", "2i", 0.1764, 0.9588, 0.1417], ["C", "2i", 0.1895, 0.859, 0.3587], ["C", "2i", 0.2293, 0.132, 0.3798], ["C", "2i", 0.272, 0.6355, 0.7476], ["C", "2i", 0.2831, 0.4895, 0.1313], ["C", "2i", 0.2881, 0.5539, 0.0056], ["C", "2i", 0.3727, 0.2896, 0.4812], ["C", "2i", 0.3968, 0.7437, 0.8839], ["C", "2i", 0.4037, 0.7009, 0.0116], ["H", "2i", 0.001, 0.1452, 0.4572], ["H", "2i", 0.0087, 0.2241, 0.3089], ["H", "2i", 0.012, 0.3181, 0.106], ["H", "2i", 0.0515, 0.4106, 0.6321], ["H", "2i", 0.0749, 0.9834, 0.7264], ["H", "2i", 0.1742, 0.2298, 0.0746], ["H", "2i", 0.2567, 0.5684, 0.218], ["H", "2i", 0.2677, 0.6692, 0.6478], ["H", "2i", 0.3484, 0.3172, 0.5865], ["H", "2i", 0.3559, 0.3813, 0.4296], ["H", "2i", 0.4199, 0.4791, 0.1836], ["H", "2i", 0.4872, 0.8593, 0.891], ["H", "2i", 0.5151, 0.2857, 0.501], ["O", "2i", 0.1751, 0.9466, 0.0163], ["O", "2i", 0.2103, 0.7577, 0.4168], ["O", "2i", 0.2642, 0.0121, 0.446], ["O", "2i", 0.2692, 0.1048, 0.2445], ["Cl", "2i", 0.4457, 0.1665, 0.8167]], "relaxed_in": "r²SCAN+rVV10", "starting_structure": "a measured one from the Crystallography Open Database"}, "values": {"band_gap_eV": 3.42, "gap_type": "indirect", "valence_top_at": "zone-boundary point k = (−0.5, 0.5, 0.5)", "conduction_bottom_at": "zone-boundary point k = (0, 0.5, −0.5)", "least_direct_gap_eV": 3.49, "least_direct_gap_at": "near k = (0.19, 0.48, −0.44)", "band_gap_with_spin_orbit_eV": 3.42}, "ground_state": {"method": "r²SCAN+rVV10", "program": "dft", "energy_above_hull_meV_per_atom": 211, "band_gap_eV": 2.71, "magnetic_order": "none"}, "notes_on_the_results": {"notes": ["Spin–orbit coupling doesn't change the gap in r²SCAN on this structure, and so is taken not to change HSE06's."]}, "run_times": {"this_property": ["HSE06 single point with band energies (66 atoms, 18 k-points, bands at 8 k-points): 49 s on 32 vCPUs (Intel Xeon).", "r²SCAN single point, 2 runs (66 atoms): 9 s (18 k-points) and 29 s (80 k-points) on 16 vCPUs (Intel Xeon).", "r²SCAN single point with band energies, 2 runs (66 atoms, 18 k-points): 31 s (bands at 77 k-points) and 39 s (bands at 59 k-points) on 16 vCPUs (Intel Xeon).", "r²SCAN+SOC single point with band energies (66 atoms, 18 k-points, with a search for the band edges over many further k-points): 24 s on 16 vCPUs (AMD EPYC).", "Together these used 61 vCPU-minutes.", "Of these, the runs added for a study of the band edges with spin–orbit coupling (methods run: r²SCAN, r²SCAN+SOC) used 35 vCPU-minutes.", "A calculation may also rest on runs that weren't added for it."]}}